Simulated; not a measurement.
{"formula": "CeCr6S8", "space_group": "R-3", "property": "orbital make-up of the electronic states", "method": {"name": "r²SCAN, with Löwdin's projections of the states", "program": "our DFT code", "known_error": "In our tests on 61 crystals, our DFT code and VASP agreed within 0.05 eV on a centre and 1 point on a share nine times in ten, but another choice of orbitals often changes a share by 10 to 60% of itself, and typically moves a centre by 0.1 eV, or by 0.3 for an early metal's d and 0.7 for a metal's p."}, "notes": ["Our DFT code projects the states on free atoms' orbitals, made orthogonal by Löwdin's method, and our own script averages over energy, so counts and shares are approximate.", "A shell's centre is the mean energy of the middle 80% of its filled states, over all its element's atoms, and its marks are the means around their 10% and 90% points. Its count includes its share of the bonds, so a formally empty shell has one too.", "Energies are from the Fermi level, and states are counted down to −12 eV, or −17 for Ce 5d, Cr 3d and S 3p. A shell may have gaps between its marks, so its centre is a mean and needn't be a level. Weight in a distant band can pull a mark far out, and the centre too.", "Densities of states are of both spins, and are converged to about 5%, except beside narrow peaks and in dips. Those at the Fermi level are averaged over about 0.1 eV, so beside a steep edge they take in its tail.", "The rest of the states lies in shells that aren't named, such as most elements' outer s, or in no orbital, as between the atoms. Most metals' empty p shells aren't projected on, so their neighbours' counts and shares take in part of that weight.", "The d shell of Ce is wide enough to take in part of the neighbours' states, so its weight in the filled states and at the Fermi level can be too high.", "These states are calculated without spin–orbit coupling, which would split Ce 4f.", "The remaining notes are on the crystal's structure and ground state.", "r²SCAN leaves the 4f electron of trivalent Ce at the Fermi level, which can make an insulator a metal. A partly filled 4f shell has several states in r²SCAN, and a calculation can end in one that is up to 0.1 eV per atom above the lowest.", "r²SCAN can give a metal moments that are too large, or that the real one lacks, and can choose the wrong order.", "r²SCAN's large moments on Cr made several metals' volumes over 5% too large in our tests.", "r²SCAN puts the magnetic metals Cr, Fe and Co too low in energy beside many of their compounds, so this crystal's energy above the hull may be too high."], "caution": "The crystal's structure or ground state is in some doubt; see the notes after the results.", "values": {"filled_shells": {"Ce 5d": {"electrons_per_atom": 1.5, "centre_eV": null, "lower_mark_eV": null, "upper_mark_eV": -1.5}, "Ce 4f": {"electrons_per_atom": 1.3, "centre_eV": -0.8, "lower_mark_eV": -2.6, "upper_mark_eV": -0.6}, "Cr 3d": {"electrons_per_atom": 4.9, "centre_eV": -2.6, "lower_mark_eV": -5.8, "upper_mark_eV": -0.9}, "S 3p": {"electrons_per_atom": 4.7, "centre_eV": -4.16, "lower_mark_eV": -6.0, "upper_mark_eV": -1.9}}, "states_at_the_fermi_level_per_eV_per_atom": 0.2, "mean_states_per_eV_per_atom_in_ranges_from_the_fermi_level": {"−1.5 to 0 eV": 0.5, "−0.3 to 0 eV": 0.53, "0 to 0.3 eV": 0.22, "0 to 1.5 eV": 0.88}, "shares_at_the_fermi_level_percent": {"Cr 3d": 70, "S 3p": 19, "Ce 4f": 3, "Ce 5d": 2, "the rest": 6}, "states_at_the_fermi_level_per_eV_per_atom_of_its_element": {"Ce 5d": 0.058, "Ce 4f": 0.093, "Cr 3d": 0.34, "S 3p": 0.072}}, "structure": {"cell": {"a": 9.181, "c": 11.348}, "sites": [["Ce", "3a", 0, 0, 0], ["Cr", "18f", 0.0219, 0.194, 0.3932], ["S", "6c", 0, 0, 0.2502], ["S", "18f", 0.0147, 0.3904, 0.2506]], "relaxed_in": "r²SCAN", "starting_structure": "a guess, made by putting other elements into another crystal's structure, and relaxing or resizing it with learned potentials"}, "ground_state": {"method": "r²SCAN", "program": "our DFT code", "energy_above_hull_meV_per_atom": 41, "magnetic_order": "antiferromagnetic"}, "notes_on_the_results": {"notes": ["Part of Ce 5d lies far down, among the s bands, which pull its lower mark down to −13.4 eV, and can pull its centre too, which comes out at −5.10 eV, so neither is given as a value.", "Within 1.5 eV of the Fermi level the density of states, per eV and atom and averaged over about 0.1 eV, is highest (1.96) at +1.30 eV. Unaveraged, it is under 0.002, as in a gap or a very light band, from about −0.63 to −0.37 eV.", "The remaining notes are on the crystal's structure and ground state.", "In its magnetic order, a distortion strains the crystal by up to 1.2% and shifts atoms by up to 0.08 Å, which is averaged out in the structure that is given.", "The ground state's bands, in r²SCAN, touch or overlap only slightly, and that functional can close a real gap."]}, "run_times": {"this_property": ["Our DFT code, r²SCAN single point with density of states, with its SCF unconverged (30 atoms, 150 k-points, 810-point k-mesh for the density of states, spin-polarised): 17 min on 16 vCPUs (AMD EPYC).", "Our DFT code, r²SCAN single point with density of states (30 atoms, 150 k-points, 810-point k-mesh for the density of states, spin-polarised): 67 min on 32 vCPUs (Intel Xeon).", "Together these used 40 vCPU-hours."]}}